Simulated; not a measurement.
{"material": "amorphous SiO₂/largely crystalline HfO₂ with an oxide layer of 50% Ce and 50% Cs, at 3.6×10¹⁴ cations/cm²", "family": "thinner and thicker dipole layers between amorphous silica and largely crystalline hafnia", "design": {"dopant": "Ce", "codopant": "Cs", "share": 50, "cations": 4}, "added_cations_1e14_per_cm2": {"Ce": 1.81, "Cs": 1.81}, "method": "Learned potentials made this structure. NEP89 quenched the two films, and PET-MAD relaxed them, and then, with every mass set to 25 u, melted the middle of the stack at 5000 K, held it at 3200 K for 4.5 ps, cooled it to 1400 K in 9 ps and then to 100 K, and relaxed it. r²SCAN at 500 eV (PAW, Γ point, dipole correction) then relaxed it for up to 12 steps, towards 0.12 eV/Å. Atoms tagged 0 stayed where the potentials put them, and those tagged 2 moved as one body. The undoped stacks' and crystalline oxides' values were calculated beforehand in the DFT code, with the same PAW files. A threshold shift is the vacuum step of a blank, which is the same stack with a layer of HfO₂, less this stack's. The blank's layer has as many cations as this one. What HSE06 adds to the blank is taken from a blank with eight. No cell was tested for whether bonds still join the silica to the hafnia.", "check_against_measurements": "At this dose the method failed its check. With La, Al and Y, mean shifts from the blank were 0.165 V off, where predicting no shift gives 0.166, though the three came out in the measured order. From the stack with no layer, which wasn't the check's zero, they were 0.05 V off. The measured values were interpolated or scaled from other doses, and the other elements and quantities are unchecked at this one. No measured shift was compared for Ce. No measured shift was compared for Cs.", "limits": "There is no silicon channel, gate metal or fixed charge, and the layer was put at the interface by hand. The potentials have no explicit long-range electrostatics. PET-MAD's energies favour large dipoles more than r²SCAN's do, so it probably exaggerates differences between layers. The slab's free faces can set its gap. The melt's height is fixed by an assumed volume for each oxide, which the added thickness mostly repeats.", "note": "This is one small glass. Its step scatters from glass to glass by 0.6 to 1.2 V, depending on the layer, so only the mean of many is a prediction. A state's shares are as the DFT code divides it among the atoms, and another division would give other shares.", "zero_of_the_shifts": "The blank only adds HfO₂ to HfO₂, which should shift nothing, yet its vacuum step lies 0.21 ± 0.05 V from that of the stack with no layer, for an unknown cause. So the zero of these shifts is unsure by about that much, and those from the blank were mostly more negative than the measured ones.", "threshold_shift_of_all_cells_V": {"mean": -0.886, "standard_error": 0.075, "cells": 119, "mean_from_the_stack_with_no_layer": -0.658}, "r2SCAN": {"vacuum_step_hafnia_less_silica_eV": 0.651, "slab_gap_eV": 1.026, "highest_filled_state_shares": {"O": 0.94, "Si": 0.0, "Hf": 0.05, "Ce": 0.0, "Cs": 0.0}, "lowest_empty_state_shares": {"O": 0.03, "Si": 0.0, "Hf": 0.0, "Ce": 0.96, "Cs": 0.0}, "threshold_shift_V": -1.901, "largest_force_left_eV_per_angstrom": 0.068, "dopants": {"Ce": {"effective_coordination_number": 5.12, "oxygen_bond_angstrom": 2.238, "share_of_its_oxygens_on_Si": 0.67, "share_of_its_oxygens_on_Hf": 0.44}, "Cs": {"effective_coordination_number": 6.13, "oxygen_bond_angstrom": 3.194, "share_of_its_oxygens_on_Si": 0.86, "share_of_its_oxygens_on_Hf": 0.43}}, "Si_O_Si_bridges": 40, "oxygens_on_one_Si": 16, "O_O_bonds": 0}, "structure_from_the_learned_potentials": {"cell_angstrom": [10.5, 10.5, 28.0], "elements": "O O Si O O O O O O Si Si Si Si O O Si O Si O O O Si Si O O Si O O Si O O O O Si O Si Si O O Si O O O O O O O O Si O O O Si O O O O Si Si Si Si O Si Si O O O O O Si O O Hf O O Hf O Hf Hf O O O Hf Hf O O Hf O Hf O Hf O O O Hf O Hf O O O O O Hf O O O O O O O O O O O O O O O O Hf O O Hf Hf O O O Hf O O Hf Hf O O O Hf O O Hf Hf O Hf Hf Hf O Ce O Cs O O O Cs Ce", "tags": "110010010100100011101110111010101001111001101001011001010110000100111010212121212121211122222212111112212222111211112111111211222211222212212122111111111", "positions_angstrom": [[2.753, 8.405, 18.33], [4.423, 8.639, 9.778], [0.344, 5.976, 6.105], [9.718, 9.804, 5.294], [2.73, 2.577, 12.365], [4.152, 6.838, 7.792], [7.251, 0.693, 5.178], [0.603, 6.151, 14.129], [0.529, 8.757, 7.412], [8.486, 3.293, 10.556], [0.458, 9.596, 8.784], [3.5, 6.407, 6.365], [1.232, 7.62, 14.473], [6.832, 5.11, 6.655], [0.654, 3.058, 7.837], [5.507, 4.121, 6.524], [9.841, 2.632, 9.96], [8.206, 9.144, 10.48], [7.84, 6.047, 8.765], [6.113, 8.684, 7.798], [2.027, 2.322, 9.895], [5.645, 3.804, 9.602], [7.478, 6.023, 10.298], [4.323, 5.068, 5.908], [1.259, 0.356, 12.119], [1.581, 9.336, 11.782], [0.213, 8.409, 15.55], [5.189, 3.599, 8.031], [0.652, 2.113, 9.116], [5.562, 2.706, 5.652], [8.563, 4.91, 10.9], [8.28, 10.356, 7.381], [4.433, 3.218, 10.47], [6.818, 10.139, 8.064], [4.544, 0.043, 5.262], [3.283, 2.146, 10.938], [7.588, 2.893, 18.001], [7.086, 10.095, 9.67], [8.32, 2.542, 11.972], [5.759, 1.071, 5.815], [3.595, 9.379, 7.412], [5.988, 0.404, 14.692], [7.099, 3.023, 9.743], [9.48, 6.137, 7.035], [10.436, 3.146, 13.515], [8.721, 3.647, 7.385], [3.735, 7.748, 5.403], [1.379, 9.133, 10.11], [0.486, 8.895, 5.778], [1.019, 8.315, 12.943], [9.5, 9.156, 9.495], [1.92, 6.02, 6.583], [4.563, 8.34, 8.216], [7.034, 4.198, 17.08], [1.916, 9.595, 5.333], [5.986, 5.295, 10.305], [0.292, 7.362, 5.209], [4.332, 9.615, 11.07], [8.83, 2.859, 13.502], [8.717, 0.44, 5.91], [3.476, 9.358, 5.784], [0.119, 4.393, 5.626], [10.071, 3.192, 6.62], [10.445, 10.028, 15.895], [9.642, 1.796, 5.908], [0.574, 0.648, 8.408], [3.155, 8.961, 11.955], [3.988, 0.682, 10.743], [6.46, 2.819, 19.156], [8.234, 5.179, 7.522], [7.237, 1.704, 16.88], [5.866, 0.78, 7.411], [6.598, 5.824, 21.295], [8.982, 10.021, 16.694], [4.849, 6.938, 21.004], [1.382, 1.66, 13.664], [6.596, 4.451, 22.768], [5.099, 4.308, 18.6], [1.35, 3.16, 22.396], [8.16, 7.631, 18.254], [3.1, 4.451, 22.766], [10.084, 5.532, 19.127], [8.349, 8.411, 22.391], [3.125, 1.514, 17.023], [1.352, 9.666, 20.809], [8.222, 4.226, 14.14], [6.732, 6.573, 17.216], [6.688, 10.033, 18.618], [3.098, 5.824, 21.293], [3.098, 9.701, 22.767], [10.099, 0.578, 21.291], [10.099, 4.454, 22.768], [3.099, 2.01, 22.822], [6.599, 7.26, 22.82], [1.37, 9.872, 18.764], [1.35, 4.415, 20.812], [10.055, 6.821, 17.691], [1.195, 0.013, 16.869], [6.724, 8.249, 15.968], [4.666, 10.482, 17.0], [8.392, 9.862, 11.894], [8.347, 4.416, 20.813], [8.349, 3.16, 22.395], [10.485, 8.439, 18.691], [10.099, 2.012, 22.82], [3.098, 7.26, 22.818], [4.849, 1.689, 21.005], [10.099, 7.263, 22.819], [8.176, 1.633, 14.272], [5.083, 7.697, 17.885], [7.652, 7.555, 10.789], [8.347, 9.665, 20.807], [9.141, 2.938, 18.411], [10.108, 0.375, 19.221], [4.527, 2.895, 17.058], [3.139, 0.388, 19.104], [8.348, 6.94, 21.004], [3.391, 5.502, 18.946], [6.407, 5.738, 19.092], [9.88, 4.947, 15.089], [1.259, 5.899, 17.115], [2.68, 1.713, 15.118], [0.413, 3.816, 18.224], [6.598, 0.575, 21.295], [4.885, 5.573, 16.656], [0.097, 3.65, 16.282], [10.098, 9.704, 22.761], [1.35, 8.41, 22.392], [4.848, 9.662, 20.81], [1.35, 1.692, 21.005], [8.657, 9.504, 18.75], [3.229, 6.67, 17.281], [4.85, 4.413, 20.81], [6.6, 2.01, 22.821], [6.599, 9.701, 22.766], [4.849, 8.408, 22.394], [1.932, 2.597, 18.157], [8.348, 1.691, 21.004], [3.098, 0.575, 21.296], [4.629, 9.397, 18.695], [1.348, 6.94, 21.003], [6.67, 10.176, 16.38], [10.098, 5.826, 21.296], [4.85, 3.159, 22.393], [5.622, 9.524, 11.992], [6.081, 2.901, 15.284], [0.097, 0.404, 14.583], [1.65, 5.469, 11.257], [5.783, 2.678, 13.335], [8.785, 6.108, 16.249], [2.661, 7.458, 15.213], [5.248, 7.122, 13.672], [6.802, 0.674, 12.733]]}, "structure_after_r2SCAN": {"cell_angstrom": [10.5, 10.5, 28.0], "elements": "O O Si O O O O O O Si Si Si Si O O Si O Si O O O Si Si O O Si O O Si O O O O Si O Si Si O O Si O O O O O O O O Si O O O Si O O O O Si Si Si Si O Si Si O O O O O Si O O Hf O O Hf O Hf Hf O O O Hf Hf O O Hf O Hf O Hf O O O Hf O Hf O O O O O Hf O O O O O O O O O O O O O O O O Hf O O Hf Hf O O O Hf O O Hf Hf O O O Hf O O Hf Hf O Hf Hf Hf O Ce O Cs O O O Cs Ce", "tags": "110010010100100011101110111010101001111001101001011001010110000100111010212121212121211122222212111112212222111211112111111211222211222212212122111111111", "positions_angstrom": [[2.665, 8.102, 18.228], [4.395, 8.618, 9.767], [0.344, 5.976, 6.105], [9.718, 9.804, 5.294], [2.685, 2.503, 12.37], [4.152, 6.838, 7.792], [7.251, 0.693, 5.178], [0.538, 5.985, 14.002], [0.529, 8.757, 7.412], [8.469, 3.257, 10.553], [0.458, 9.596, 8.784], [3.5, 6.407, 6.365], [1.167, 7.447, 14.37], [6.832, 5.11, 6.655], [0.654, 3.058, 7.837], [5.507, 4.121, 6.524], [9.85, 2.639, 9.957], [8.21, 9.122, 10.47], [7.859, 6.019, 8.779], [6.113, 8.684, 7.798], [2.047, 2.284, 9.88], [5.639, 3.773, 9.608], [7.47, 5.996, 10.308], [4.323, 5.068, 5.908], [1.217, 0.25, 12.083], [1.558, 9.237, 11.743], [0.137, 8.243, 15.397], [5.189, 3.599, 8.031], [0.661, 2.109, 9.121], [5.562, 2.706, 5.652], [8.539, 4.87, 10.908], [8.28, 10.356, 7.381], [4.435, 3.172, 10.472], [6.818, 10.139, 8.064], [4.544, 0.043, 5.262], [3.283, 2.102, 10.956], [7.522, 2.606, 17.941], [7.093, 10.094, 9.663], [8.279, 2.471, 11.934], [5.759, 1.071, 5.815], [3.595, 9.379, 7.412], [5.957, 0.255, 14.641], [7.099, 3.001, 9.706], [9.48, 6.137, 7.035], [10.39, 3.027, 13.461], [8.721, 3.647, 7.385], [3.735, 7.748, 5.403], [1.39, 9.087, 10.062], [0.486, 8.895, 5.778], [0.992, 8.155, 12.834], [9.495, 9.14, 9.469], [1.92, 6.02, 6.583], [4.563, 8.34, 8.216], [7.0, 3.918, 17.009], [1.916, 9.595, 5.333], [5.979, 5.269, 10.29], [0.292, 7.362, 5.209], [4.317, 9.564, 11.081], [8.778, 2.765, 13.472], [8.717, 0.44, 5.91], [3.476, 9.358, 5.784], [0.119, 4.393, 5.626], [10.071, 3.192, 6.62], [10.361, 9.832, 15.812], [9.642, 1.796, 5.908], [0.574, 0.648, 8.408], [3.137, 8.911, 11.951], [4.003, 0.641, 10.764], [6.386, 2.543, 19.083], [8.234, 5.179, 7.522], [7.155, 1.434, 16.818], [5.866, 0.78, 7.411], [6.513, 5.506, 21.212], [8.901, 9.775, 16.608], [4.764, 6.62, 20.92], [1.316, 1.518, 13.648], [6.511, 4.133, 22.684], [5.009, 4.011, 18.538], [1.265, 2.842, 22.312], [8.061, 7.355, 18.183], [3.015, 4.134, 22.682], [10.035, 5.202, 19.049], [8.264, 8.093, 22.307], [3.054, 1.208, 16.968], [1.266, 9.348, 20.725], [8.199, 4.133, 14.104], [6.657, 6.305, 17.13], [6.588, 9.734, 18.514], [3.012, 5.506, 21.209], [3.013, 9.383, 22.684], [10.014, 0.26, 21.208], [10.014, 4.136, 22.684], [3.014, 1.692, 22.738], [6.514, 6.942, 22.736], [1.284, 9.567, 18.688], [1.265, 4.097, 20.728], [9.958, 6.525, 17.67], [1.116, -0.232, 16.802], [6.647, 7.989, 15.856], [4.576, 10.171, 16.906], [8.415, 9.835, 11.874], [8.262, 4.098, 20.729], [8.264, 2.842, 22.311], [10.386, 8.157, 18.621], [10.014, 1.694, 22.736], [3.013, 6.942, 22.734], [4.764, 1.371, 20.921], [10.014, 6.945, 22.735], [8.124, 1.539, 14.236], [4.989, 7.404, 17.766], [7.658, 7.533, 10.765], [8.262, 9.347, 20.724], [9.077, 2.618, 18.331], [10.032, 0.08, 19.134], [4.476, 2.585, 16.99], [3.059, 0.083, 19.007], [8.263, 6.622, 20.92], [3.28, 5.202, 18.818], [6.305, 5.449, 18.988], [9.911, 4.757, 15.064], [1.129, 5.656, 16.935], [2.632, 1.468, 15.063], [0.343, 3.493, 18.149], [6.513, 0.257, 21.211], [4.818, 5.264, 16.542], [0.054, 3.357, 16.199], [10.013, 9.386, 22.677], [1.265, 8.093, 22.308], [4.763, 9.344, 20.726], [1.265, 1.374, 20.921], [8.569, 9.232, 18.672], [3.155, 6.38, 17.179], [4.765, 4.095, 20.726], [6.514, 1.692, 22.737], [6.514, 9.384, 22.682], [4.764, 8.09, 22.31], [1.904, 2.336, 18.09], [8.263, 1.373, 20.92], [3.013, 0.257, 21.212], [4.537, 9.092, 18.613], [1.263, 6.622, 20.919], [6.573, 9.906, 16.308], [10.013, 5.508, 21.212], [4.765, 2.841, 22.31], [5.627, 9.404, 11.954], [6.01, 2.704, 15.278], [0.013, 0.279, 14.539], [1.441, 5.3, 11.297], [5.731, 2.513, 13.273], [8.728, 5.844, 16.197], [2.593, 7.256, 15.102], [5.134, 6.951, 13.585], [6.76, 0.592, 12.701]]}, "run_times": ["melt and quench of 2 cells with the learned potential PET-MAD, 64 runs (153 atoms): 3,071 to 5,132 s each on 4 vCPUs (AMD EPYC, Intel Xeon).", "r²SCAN relaxation, 125 runs (153 atoms): 310 to 4,930 s each on 16 vCPUs (AMD EPYC, Intel Xeon).", "HSE06 single point, 4 runs (153 atoms): 398 to 984 s each on 16 vCPUs (AMD EPYC, Intel Xeon).", "r²SCAN relaxation, with no result as it passed its time limit: 21,604 s on 16 vCPUs (AMD EPYC)."]}